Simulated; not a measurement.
{"formula": "Sr2Mg6In3", "space_group": "P-62m", "property": "orbital make-up of the electronic states", "method": {"name": "r²SCAN, with Löwdin's projections of the states", "program": "our DFT code", "known_error": "In our tests on 61 crystals, our DFT code and VASP agreed within 0.05 eV on a centre and 1 point on a share nine times in ten, but another choice of orbitals often changes a share by 10 to 60% of itself, and typically moves a centre by 0.1 eV, or by 0.3 for an early metal's d and 0.7 for a metal's p."}, "notes": ["Our DFT code projects the states on free atoms' orbitals, made orthogonal by Löwdin's method, and our own script averages over energy, so counts and shares are approximate.", "A shell's centre is the mean energy of the middle 80% of its filled states, over all its element's atoms, and its marks are the means around their 10% and 90% points. Its count includes its share of the bonds, so a formally empty shell has one too.", "Energies are from the Fermi level, and states are counted down to −17 eV. A shell may have gaps between its marks, so its centre is a mean and needn't be a level. Weight in a distant band can pull a mark far out, and the centre too.", "Densities of states are of both spins, and are converged to about 5%, except beside narrow peaks and in dips. Those at the Fermi level are averaged over about 0.1 eV, so beside a steep edge they take in its tail.", "The rest of the states lies in shells that aren't named, such as most elements' outer s, or in no orbital, as between the atoms. Most metals' empty p shells aren't projected on, so their neighbours' counts and shares take in part of that weight.", "The empty d shell of Sr is projected on for the shares, and not for the counts.", "The d shell of Sr is wide enough to take in part of the neighbours' states, so its weight at the Fermi level can be too high.", "These states are calculated without spin–orbit coupling, which would split In 5p."], "structure": {"cell": {"a": 8.715, "c": 4.776}, "sites": [["Sr", "2c", "1/3", "2/3", 0], ["Mg", "3f", 0.2012, 0, 0], ["Mg", "3g", 0.7228, 0, 0.5], ["In", "3g", 0.3864, 0, 0.5]], "relaxed_in": "r²SCAN", "starting_structure": "a calculated one from the Alexandria database"}, "values": {"filled_shells": {"In 5s": {"electrons_per_atom": 1.7, "centre_eV": -5.41, "lower_mark_eV": -6.7, "upper_mark_eV": -2.1}, "In 5p": {"electrons_per_atom": 3.5, "centre_eV": -1.54, "lower_mark_eV": -3.5, "upper_mark_eV": -0.3}}, "states_at_the_fermi_level_per_eV_per_atom": 0.54, "mean_states_per_eV_per_atom_in_ranges_from_the_fermi_level": {"−1.5 to 0 eV": 0.55, "−0.3 to 0 eV": 0.52, "0 to 0.3 eV": 0.52, "0 to 1.5 eV": 0.35}, "shares_at_the_fermi_level_percent": {"In 5p": 49, "Sr 4d": 21, "In 5s": 2, "the rest": 28}, "states_at_the_fermi_level_per_eV_per_atom_of_its_element": {"Sr 4d": 0.62, "In 5s": 0.032, "In 5p": 0.97}}, "ground_state": {"method": "r²SCAN", "program": "our DFT code", "energy_above_hull_meV_per_atom": 60, "magnetic_order": "none"}, "notes_on_the_results": {"notes": ["Within 1.5 eV of the Fermi level the density of states, per eV and atom and averaged over about 0.1 eV, is highest (0.72) at −0.50 eV. It stays above half of that from −1.88 to +0.62 eV, which reaches beyond those 1.5 eV. Within 1.5 eV of the Fermi level it is lowest (0.19) at the upper end of that range."]}, "run_times": {"this_property": ["Our DFT code, r²SCAN single point with density of states, 2 runs (11 atoms, 200 k-points, 1,134-point k-mesh for the density of states): 30 to 34 s each on 16 vCPUs (AMD EPYC).", "Of these, the runs added for the analysis of the shells (methods run: r²SCAN) used 9.1 vCPU-minutes.", "Of these, the runs added for the analysis of the Fermi level (methods run: r²SCAN) used 8.0 vCPU-minutes.", "A calculation may also rest on runs that weren't added for it."]}}